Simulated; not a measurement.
{"formula": "BaZn3Sn4O12", "space_group": "Im-3", "property": "point defect", "of": {"defect": "Dy on Ba's site"}, "method": {"name": "r²SCAN supercell at one k-point, searched from several starting structures in PBEsol, corrected for its size, and set against HSE06's band edges, with the 4f electrons of Dy held in the core, as many as Dy³⁺ has", "program": "VASP 6.6.1, with our DFT code for the band edges and the permittivity, and pydefect 0.10.1 for the correction", "known_error": "This sort of defect wasn't checked systematically, but donors' levels deeper than 0.1 eV were 0.4 eV from measured ones on average, and anion vacancies' 0.6 eV; any level at which the 4f shell of Dy gains or loses an electron is missing, and so is any charge that needs one; formation energies were 0.5 eV off for Schottky and Frenkel pairs, nearly all in halides, and a like calculation of neutral oxygen vacancies was 0.8 eV off."}, "notes": ["Charges from +1 to −1 were calculated, in a supercell of 80 atoms whose images lie 11.0 Å apart. There, at one mean-value k-point, away from Γ, VASP relaxed ten defect structures with PBEsol, and then, with r²SCAN, the best at each charge that the defect held. A relaxation stops, often at its first step in the second functional, once it is predicted to gain under 4 meV more in the first or 8 meV in the second, and that gain is counted. One that runs out of steps may have up to 50 meV left. The size correction (after Kumagai and Oba) uses a static permittivity of 22.", "The remaining notes are on the crystal's structure and ground state.", "The gap of an oxide of Zn, Cd, In or tetravalent Sn in r²SCAN is often half the real one."], "caution": "Some of these results are doubtful; see the notes after them.", "values": {"host_band_gap_eV": 2.95, "stable_charges": [1, 0], "transition_levels": [{"charges": "+1/0", "above_valence_band_eV": 2.95, "below_conduction_band_eV": 0.01, "kind": "shallow donor"}], "formation_energy_with_fermi_level_at_valence_band_top_eV": {"+1": -2.73, "0": 0.22}, "formation_energy_with_fermi_level_in_mid_gap_eV": -1.25, "growth_for_these_energies": {"favours_the_defect": "most", "chemical_potentials_from_elements_at_0_K_eV": {"Dy": -5.96, "Ba": -3.9}, "in_equilibrium_with": ["the phases into which the crystal would decompose, in its place", "elemental Sn", "solid SnO₂ from the Materials Project", "solid BaSnO₃ from the Materials Project", "solid Dy₂Sn₂O₇ from the Materials Project"]}}, "structure": {"cell": {"a": 7.794}, "sites": [["Ba", "2a", 0, 0, 0], ["Zn", "6b", 0, 0.5, 0.5], ["Sn", "8c", 0.25, 0.25, 0.25], ["O", "24g", 0, 0.1814, 0.3104]], "relaxed_in": "r²SCAN", "starting_structure": "a calculated one from the Alexandria database"}, "ground_state": {"method": "r²SCAN", "program": "our DFT code", "energy_above_hull_meV_per_atom": 79, "magnetic_order": "none"}, "notes_on_the_results": {"notes": ["Aligned by the mean electrostatic potential, HSE06's valence-band top lies 0.91 eV below r²SCAN's, and its conduction-band bottom 0.16 eV above r²SCAN's, whose gap is 1.89 eV with the supercell's settings. These values leave out spin–orbit coupling, which hardly changes the ground state's gap. Unless it is said below, a deep level stays put while those edges move, so its depth changes by that edge's shift.", "The level (+1/0) is shallow: no deeper state of its electron was found by a search that began in PBEsol, and a hydrogen-like model with a calculated band mass of 0.24 free-electron masses binds it by under 0.01 eV.", "At a charge of +1, it has 12 O at 2.59 to 2.69 Å and 8 Sn at 3.33 to 3.40 Å, where Ba had 12 O at 2.80 Å and 8 Sn at 3.37 Å.", "These energies put the crystal 79 meV per atom above its competing phases of other formulas, so it is taken as level with them, which narrows the chemical potentials' range or fixes them.", "The 4f electrons of Dy are held in the core, so any band edge, level or trapping that they would bring is left out. At a charge of −1 the extra electrons spread widely from each of the search's usual starting structures that settled in PBEsol, whose conduction band lies too low. So four distorted starting structures were relaxed again at a k-point where that band lies 0.82 eV higher. None gave a settled structure with those electrons localised in the gap. A DX centre isn't ruled out.", "O₂ is taken as no richer than at 1000 K and 1 bar, and all else is at 0 K. With the Fermi level less than 2.73 eV above the valence-band top its energy is below zero, so it would form until it had pushed the Fermi level back. No growth is in equilibrium with so unstable a crystal. Its own atoms' chemical potentials are on average 0.08 eV higher than those that are used, and one element's may be many times that, which would shift the formation energies, but not the levels.", "Only the nearest neighbours are listed, so longer bonds may be left out. HSE06 often makes so wide a gap too narrow, by a few tenths of an eV or, in the widest, by over 2 eV, so levels may lie further from one edge or both than is given, and one just inside the true gap may be missed. The edges' error also passes into the formation energies of charged states, and of those with a shallow or localised carrier."]}, "run_times": {"this_property": ["Our DFT code, r²SCAN single point (20 atoms, 32 k-points): 7 s on 4 vCPUs (Intel Xeon).", "Our DFT code, HSE06 single point with band energies (20 atoms, 32 k-points, bands at 1 k-point): 53 s on 16 vCPUs (Intel Xeon).", "Our DFT code, r²SCAN single point with band energies (20 atoms, 5×5×5 k-mesh, bands at 4 k-points): 11 s on 4 vCPUs (Intel Xeon).", "Our DFT code, r²SCAN DFPT Γ-point phonons, permittivity and Born charges with their ground state (20 atoms, 4×4×4 k-mesh, further k-points of its own for the field's response): 71 s on 16 vCPUs (Intel Xeon).", "Our DFT code, r²SCAN DFPT Γ-point phonons with their ground state (20 atoms, 256 k-points): 1.7 min on 16 vCPUs (Intel Xeon).", "pydefect, finite-size charge corrections, 9 runs: 2 to 3 s each on 4 vCPUs (AMD EPYC), summing to 24 s.", "Its runs, timed or not, include those on the perfect crystal, and any on an element, but not those behind its hull of competing phases."]}}